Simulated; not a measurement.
{"formula": "RbH2PO4", "space_group": "P2_1/c", "property": "band gap", "method": {"name": "HSE06, without phonons or spin–orbit coupling, but for the values that name the coupling", "program": "dft"}, "caution": "The crystal's structure or ground state is in some doubt; see the notes after the results.", "structure": {"cell": {"a": 7.604, "b": 6.19, "c": 9.521, "beta": 108.13}, "sites": [["Rb", "4e", 0.2694, 0.2351, 0.2905], ["H", "2a", 0, 0, 0], ["H", "2c", 0, 0, 0.5], ["H", "4e", 0.3567, 0.7264, 0.3335], ["P", "4e", 0.2365, 0.7458, 0.0188], ["O", "4e", 0.0821, 0.5923, 0.9289], ["O", "4e", 0.1601, 0.5211, 0.5084], ["O", "4e", 0.3254, 0.6689, 0.1751], ["O", "4e", 0.3943, 0.7439, 0.9439]], "relaxed_in": "r²SCAN", "starting_structure": "a calculated one from the Materials Project"}, "values": {"band_gap_eV": 7.13, "gap_type": "direct", "valence_top_at": "Γ", "conduction_bottom_at": "Γ", "least_direct_gap_eV": 7.13, "band_gap_with_spin_orbit_eV": 7.13}, "ground_state": {"method": "r²SCAN", "program": "dft", "energy_above_hull_meV_per_atom": 9, "band_gap_eV": 5.99, "magnetic_order": "none"}, "notes_on_the_results": {"notes": ["Spin–orbit coupling doesn't change the gap in r²SCAN on this structure, and so is taken not to change HSE06's.", "The remaining notes are on the crystal's structure and ground state.", "The crystal lies 9 meV per atom above another structure of this formula, one from the Materials Project in space group Fdd2."], "on_the_method": {"known_error": "In our tests on 19 crystals other than halides to which it gave over 6 eV, HSE06 missed the measured gap, mostly an edge of absorption, by 0.65 eV on average, and was usually too narrow."}}, "run_times": {"this_property": ["HSE06 single point with band energies (32 atoms, 12 k-points, bands at 6 k-points): 16 s on 16 vCPUs (AMD EPYC).", "r²SCAN+SOC single point with band energies (32 atoms, 24 k-points, with a search for the band edges over many further k-points): 23 s on 16 vCPUs (AMD EPYC).", "Together these used 10 vCPU-minutes.", "Of these, the runs added for a study of the band edges with spin–orbit coupling (methods run: r²SCAN+SOC) used 6.1 vCPU-minutes.", "A calculation may also rest on runs that weren't added for it."]}}